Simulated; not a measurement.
{"formula": "YScIr4", "space_group": "F-43m", "property": "orbital make-up of the electronic states", "method": {"name": "r²SCAN, with Löwdin's projections of the states", "program": "our DFT code", "known_error": "In our tests on 61 crystals, our DFT code and VASP agreed within 0.05 eV on a centre and 1 point on a share nine times in ten, but another choice of orbitals often changes a share by 10 to 60% of itself, and typically moves a centre by 0.1 eV, or by 0.3 for an early metal's d and 0.7 for a metal's p."}, "notes": ["Our DFT code projects the states on free atoms' orbitals, made orthogonal by Löwdin's method, and our own script averages over energy, so counts and shares are approximate.", "A shell's centre is the mean energy of the middle 80% of its filled states, over all its element's atoms, and its marks are the means around their 10% and 90% points. Its count includes its share of the bonds, so a formally empty shell has one too.", "Energies are from the Fermi level, and states are counted down to −12 eV, or −17 for Y 4d and Sc 3d. A shell may have gaps between its marks, so its centre is a mean and needn't be a level. Weight in a distant band can pull a mark far out, and the centre too.", "Densities of states are of both spins, and are converged to about 5%, except beside narrow peaks and in dips. Those at the Fermi level are averaged over about 0.1 eV, so beside a steep edge they take in its tail.", "The rest of the states lies in shells that aren't named, such as most elements' outer s, or in no orbital, as between the atoms. Most metals' empty p shells aren't projected on, so their neighbours' counts and shares take in part of that weight.", "The d shells of Y and Sc are wide enough to take in part of the neighbours' states, so their weight in the filled states and at the Fermi level can be too high.", "These states are calculated without spin–orbit coupling, which would split Ir 5d."], "values": {"filled_shells": {"Y 4d": {"electrons_per_atom": 2.2, "centre_eV": -3.04, "lower_mark_eV": -5.7, "upper_mark_eV": -0.7}, "Sc 3d": {"electrons_per_atom": 1.8, "centre_eV": -2.52, "lower_mark_eV": -5.2, "upper_mark_eV": -0.5}, "Ir 5d": {"electrons_per_atom": 8.0, "centre_eV": -3.17, "lower_mark_eV": -5.5, "upper_mark_eV": -0.7}}, "states_at_the_fermi_level_per_eV_per_atom": 0.59, "mean_states_per_eV_per_atom_in_ranges_from_the_fermi_level": {"−1.5 to 0 eV": 1.02, "−0.3 to 0 eV": 1.09, "0 to 0.3 eV": 0.39, "0 to 1.5 eV": 0.7}, "shares_at_the_fermi_level_percent": {"Ir 5d": 65, "Sc 3d": 14, "Y 4d": 13, "the rest": 9}, "states_at_the_fermi_level_per_eV_per_atom_of_its_element": {"Y 4d": 0.46, "Sc 3d": 0.48, "Ir 5d": 0.57}}, "structure": {"cell": {"a": 7.452}, "sites": [["Y", "4a", 0, 0, 0], ["Sc", "4c", 0.25, 0.25, 0.25], ["Ir", "16e", 0.6247, 0.6247, 0.6247]], "relaxed_in": "r²SCAN", "starting_structure": "a calculated one from the Alexandria database"}, "ground_state": {"method": "r²SCAN", "program": "our DFT code", "energy_above_hull_meV_per_atom": 27, "magnetic_order": "none"}, "notes_on_the_results": {"notes": ["Within 1.5 eV of the Fermi level the density of states, per eV and atom and averaged over about 0.1 eV, is highest (1.39) at −1.05 eV. Within 1.5 eV of the Fermi level it is lowest (0.32) at +1.35 eV.", "The remaining notes are on the crystal's structure and ground state.", "Spin–orbit coupling takes the ground state's density of states at the Fermi level from 0.59 to 0.73 per eV per atom."]}, "run_times": {"this_property": ["Our DFT code, r²SCAN single point with density of states (6 atoms, 8×8×8 k-mesh, 15×15×15 k-mesh for the density of states): 22 s on 4 vCPUs (AMD EPYC)."]}}